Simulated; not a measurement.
{"material": "amorphous As₃₃Si₁₉Te₄₈", "family": "chalcogenide glasses", "design": {"Ge": 0, "As": 33, "Sb": 0, "Si": 19, "Ga": 0, "chalcogens": {"Te": 100}}, "nominal_atomic_percent": {"As": 33, "Si": 19, "Te": 48.0}, "method": "A learned potential (a NEP fitted to r²SCAN-D3) cooled 16 melts of about 400 atoms from 1400 K at 0.5 K/ps in LAMMPS. The melts were cooled under 0.1 GPa, which was then released. The densities and neighbours are the potential's, at 300 K, over the 16 that stayed amorphous. The mean coordination counts an atom's neighbours, which lie within 1.18 times the sum of the covalent radii. The neighbours are counted in the same way. The rest are means over small cells, which the potential quenched faster. r²SCAN-D3 in the DFT code relaxed the atoms without spin, in a cell whose volume the potential had set, and HSE06 was run on the result. A gap lies between a cell's highest filled and lowest empty levels at Γ. The gap without tail states leaves about four orbitals per hundred atoms out of each band. The formation energy is from the elements' crystals, with no correction. The quench is many orders of magnitude faster than any real melt's, and the glass has no hydrogen or pores, so a deposited film may be denser or lighter. This composition may crystallise or unmix when it is really melted. In tests r²SCAN-D3 lowered the potential's resting cells by 20 to 75 meV/atom, so the potential's structures are approximate.", "check_against_measurements": {"summary": "This method's density was compared with 44 bulk chalcogenide glasses. It was 5% low on average and 12% low at worst, and a change between any two was off by 4.4% (root mean square). Between like glasses of one series it did no better than keeping the volume of an atom constant. The error follows the composition, for a reason that is unchecked. Ge–As–Se glasses with at most 25% Ge and at least 60% Se were 6 to 10% too light and GeS₂ 12%, while selenides with 33 to 40% Ge were within 2%, glasses with Ga within about 3%, and tellurides 0 to 5% too light. The number density is the same quantity over the known mean mass, so it has the same errors. No deposited film was compared, and nor was any gap, formation energy or coordination number.", "properties": {"density": {"bar": "met", "least_change_taken_as_resolved": "13%"}, "number density": {"bar": "met", "least_change_taken_as_resolved": "13%"}}}, "density_g_per_cm3": {"mean": 4.659, "standard_error": 0.011}, "atoms_per_nm3": {"mean": 30.728, "standard_error": 0.074}, "mean_coordination": {"mean": 2.749, "standard_error": 0.004}, "formation_energy_ev_per_atom": {"mean": 0.065, "standard_error": 0.005}, "r2scan_gap_ev": {"mean": 0.505, "standard_error": 0.118}, "r2scan_gap_without_tail_states_ev": {"mean": 1.174, "standard_error": 0.046}, "hse06_gap_ev": {"mean": 0.76, "standard_error": 0.16}, "hse06_gap_without_tail_states_ev": {"mean": 1.535, "standard_error": 0.061}, "each_glass_density_g_per_cm3": [4.553, 4.592, 4.611, 4.677, 4.678, 4.612, 4.683, 4.692, 4.695, 4.682, 4.675, 4.647, 4.692, 4.669, 4.659, 4.725], "neighbours": {"As": {"As": {"number": 1.082, "distance_angstrom": 2.511}, "Si": {"number": 0.9, "distance_angstrom": 2.404}, "Te": {"number": 1.038, "distance_angstrom": 2.666}}, "Si": {"As": {"number": 1.562, "distance_angstrom": 2.404}, "Si": {"number": 0.186, "distance_angstrom": 2.358}, "Te": {"number": 2.252, "distance_angstrom": 2.541}}, "Te": {"As": {"number": 0.714, "distance_angstrom": 2.666}, "Si": {"number": 0.891, "distance_angstrom": 2.541}, "Te": {"number": 0.463, "distance_angstrom": 2.88}}}, "small_cells": {"asked": 6, "relaxed": 6, "with_hse06": 6, "whose_relaxation_ended_early": 0, "with_crystalline_order": 0}, "run_times": ["a learned potential's quench at 0.5 K/ps in LAMMPS, 4 melts to a run, 4 runs (400 atoms): 6,336 to 6,481 s each on 4 vCPUs (AMD EPYC).", "a learned potential's quench of 6 small cells in LAMMPS (79 atoms): 223 s on 4 vCPUs (AMD EPYC).", "r²SCAN-D3 relaxation, 6 runs (79 atoms): 116 to 510 s each on 16 vCPUs (Intel Xeon).", "r²SCAN-D3 single point, 6 runs (79 atoms): 22 to 53 s each on 16 vCPUs (Intel Xeon).", "HSE06 single point, 6 runs (79 atoms): 251 to 499 s each on 16 vCPUs (Intel Xeon)."]}